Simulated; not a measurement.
{"formula": "Li6NI3", "space_group": "I4/m", "property": "band gap", "method": {"name": "HSE06, without phonons or spin–orbit coupling, but for the values that name the coupling", "program": "dft", "known_error": "In our tests on 150 semiconductors to which it gave 1 to 4 eV, HSE06 missed the measured gap by 0.3 eV on average, and was up to about 1 eV too narrow in ionic ones."}, "notes": ["The change that spin–orbit coupling makes to the gap is from HSE06 made self-consistent with it.", "Coordinates of k are in the reciprocal axes of the conventional cell."], "caution": "The crystal's structure or ground state is in some doubt; see the notes after the results.", "structure": {"cell": {"a": 6.713, "c": 9.568}, "sites": [["Li", "4e", 0, 0, 0.2007], ["Li", "8h", 0.1163, 0.2629, 0], ["N", "2a", 0, 0, 0], ["I", "2b", 0, 0, 0.5], ["I", "4d", 0, 0.5, 0.25]], "relaxed_in": "r²SCAN", "starting_structure": "a calculated one from the Materials Project"}, "values": {"band_gap_eV": 3.59, "gap_type": "indirect", "valence_top_at": "zone-boundary point k = (0.5, 0.5, 0)", "conduction_bottom_at": "Γ", "least_direct_gap_eV": 3.74, "least_direct_gap_at": "Γ", "band_gap_with_spin_orbit_eV": 3.58, "least_direct_gap_with_spin_orbit_eV": 3.64}, "ground_state": {"method": "r²SCAN", "program": "dft", "energy_above_hull_meV_per_atom": 15, "band_gap_eV": 3.13, "band_gap_with_spin_orbit_eV": 3.13, "magnetic_order": "none"}, "notes_on_the_results": {"notes": ["The remaining notes are on the crystal's structure and ground state.", "The crystal's relaxation began in space group Cm with 10 atoms in the primitive cell, and ended within 0.03 Å of the higher symmetry of space group I4/m.", "The competing phase LiI in space group P6_3mc has its ions in tetrahedra, and isn't the usual form, which is rock salt."]}, "run_times": {"this_property": ["HSE06 single point with band energies (10 atoms, 3×3×3 k-mesh, bands at 5 k-points): 15 s on 16 vCPUs (Intel Xeon).", "HSE06 single point (10 atoms, 16 k-points): 5 s on 16 vCPUs (AMD EPYC).", "HSE06+SOC single point (10 atoms, 16 k-points): 21 s on 16 vCPUs (AMD EPYC).", "Together these used 11 vCPU-minutes."]}}